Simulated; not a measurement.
{"formula": "CdCr2Se4", "space_group": "Fd-3m", "property": "the electronic and static permittivities, Born charges and optical vibrations at Γ", "method": {"name": "the dielectric response, starting from the crystal as relaxed in r²SCAN", "program": "our DFT code", "run_in": "r²SCAN, with HSE06's ε∞", "as_run": ["Our DFT code calculated the vibrations at Γ and the Born charges in r²SCAN, from the forces and the Berry phases with atoms moved, for the relaxed crystal, in its magnetic order. Perturbation theory here doesn't take that functional with spin, so the electronic permittivity is HSE06's, on the same structure. In our tests HSE06's electronic permittivity was 5% below the measured one in MnO, and 7 to 25% below PBEsol+U's in four oxides."], "by_quantity": ["birefringence: HSE06, on the structure from r²SCAN, of the electrons alone, at long wavelengths; in size", "electronic permittivity: HSE06, on the structure from r²SCAN", "refractive index: HSE06, on the structure from r²SCAN, of the electrons alone, at long wavelengths"], "in_general": "Perturbation theory gives the electronic permittivity and, except in most magnets, the Born charges. Where it can't take the ground state's functional, another stands in. Harmonic vibrations give the ions' part. Against measurements, r²SCAN's electronic permittivity was typically 5% off (HSE06's 2%), at worst 31% high or 66% low, and the top frequency 3%. Across 120 crystals, r²SCAN's static permittivity was typically 4% off below 20, and 21% above. Our DFT code gives the electrons' response and force constants. A repeat uses VASP. Our own scripts take slopes where runs give only forces or Berry phases, impose symmetry and sum rules, find the modes, and apply Gonze and Lee's formulas."}, "notes": ["Our DFT code calculated the vibrations at Γ and the Born charges in r²SCAN, from the forces and the Berry phases with atoms moved, for the relaxed crystal, in its magnetic order. Perturbation theory here doesn't take that functional with spin, so the electronic permittivity is HSE06's, on the same structure. In our tests HSE06's electronic permittivity was 5% below the measured one in MnO, and 7 to 25% below PBEsol+U's in four oxides."], "values": {"electronic_permittivity": "8.77 (in HSE06, on the structure from r²SCAN)", "static_permittivity": 11.3, "refractive_index": "2.961 (in HSE06, on the structure from r²SCAN)", "birefringence": "0 (in HSE06, on the structure from r²SCAN)", "lowest_optical_vibration_at_Γ_in_cm⁻¹": "80 (in r²SCAN)", "highest_vibration_at_Γ_without_the_longitudinal_shift_in_cm⁻¹": "289 (in r²SCAN)", "highest_vibration_at_Γ_with_the_longitudinal_shift_in_cm⁻¹": 289}, "structure": {"origin_choice": 2, "cell": {"a": 10.81}, "sites": [["Cd", "8a", 0.125, 0.125, 0.125], ["Cr", "16d", 0.5, 0.5, 0.5], ["Se", "32e", 0.2646, 0.2646, 0.2646]], "relaxed_in": "r²SCAN", "starting_structure": "a measured one from the Crystallography Open Database"}, "notes_on_the_results": {"notes": ["Electronic permittivity ε∞, with the ions held: 8.77. Well below the gap and above the vibrations, the mean gives a refractive index of 2.961.", "Born charges in e, as means over directions: Cd +2.33, Cr +2.02 (principal values +1.22, +1.22 and +3.62), Se −1.59.", "Static permittivity, with the ions free and the cell held: 11.3. Of the 2.58 that the ions add to the mean, 1.50 comes from the vibration at 256 cm⁻¹ (kinetic energy 77% Cr and 23% Se), 0.72 from that at 80 cm⁻¹ (50% Cd, 39% Se and 12% Cr) and 0.25 from that at 185 cm⁻¹ (55% Se, 29% Cd and 16% Cr). The polar vibrations' mean frequency, weighted by what each adds and taken over inverse squares, is 134 cm⁻¹.", "Optical vibrations at Γ, without the longitudinal shift, in cm⁻¹: 80* (×3), 83 (×3), 90 (×3), 137 (×3), 146 (×2), 148 (×2), 164 (×3), 185* (×3), 212 (×3), 214, 227 (×2), 231, 236 (×3), 256* (×3), 282* (×3), 289. Those marked * are infrared-active. The lowest one's kinetic energy is 50% Cd, 39% Se and 12% Cr, and the highest one's 92% Cr. With the field that a long polar wave brings, the polar vibrations reach 287 cm⁻¹ at most, so the highest frequency is still the 289 of one that isn't polar.", "For comparison, the crystal was relaxed again and calculated wholly in PBEsol, with a U of 2.8 eV on Cr. Its volume there is 1.3% smaller. That gives a mean electronic permittivity of 11.93 and a static one of 13.8, with the lowest vibration at 77 cm⁻¹."]}, "run_times": {"this_calculation": ["Our DFT code, r²SCAN finite-difference Γ-point phonons with their ground state (14 atoms, 4×4×4 k-mesh, spin-polarised): 62 s on 16 vCPUs (AMD EPYC).", "Our DFT code, r²SCAN single point with Berry-phase polarisation, 5 runs (14 atoms, 5×5×5 k-mesh, spin-polarised): 50 s to 2.2 min each on 16 vCPUs, summing to 8.1 min.", "Our DFT code, HSE06 single point (14 atoms, 3×3×3 k-mesh, spin-polarised): 3.4 min on 16 vCPUs (Intel Xeon).", "Our DFT code, HSE06 DFPT permittivity and Born charges with their ground state (14 atoms, 3×3×3 k-mesh, 6×6×6 k-mesh for the field's response in a reduced basis, 2×2×2 k-mesh for the exact exchange in that response, spin-polarised): 21 min on 32 vCPUs (Intel Xeon).", "Our DFT code, PBEsol+U single point, 14 runs (14 atoms, spin-polarised): from 10 s (16 k-points, light settings) to 59 s (3×3×3 k-mesh) on 4 vCPUs (Intel Xeon), summing to 6.5 min.", "Our DFT code, PBEsol+U search for the lowest filling of the orbitals, 2 runs (14 atoms, 2×2×2 k-mesh, spin-polarised, light settings): 9 to 15 s each on 4 vCPUs (Intel Xeon).", "Our DFT code, PBEsol+U relaxation (14 atoms, 4×4×4 k-mesh, spin-polarised, 4 steps): 91 s on 4 vCPUs (Intel Xeon).", "Our DFT code, PBEsol+U single point with band energies, 2 runs (14 atoms, 5×5×5 k-mesh, spin-polarised): 45 s (bands at 19 k-points) and 95 s (bands at 33 k-points) on 4 vCPUs (Intel Xeon).", "Our DFT code, PBEsol+U DFPT Γ-point phonons, permittivity and Born charges with their ground state (14 atoms, 5×5×5 k-mesh, 10×10×10 k-mesh for the field's response in a reduced basis, spin-polarised): 4.7 min on 32 vCPUs (AMD EPYC).", "Together these used 18 vCPU-hours."]}}